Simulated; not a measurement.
{"series": "Ge on C's site in 4H-SiC, at each charge, as a scatterer of heat", "what_changes": "the charge", "about": "These values are gathered from the members' own records, and the series may have further members that aren't given here. A pair of members is compared in the methods that have both. The methods disagree on it if two put it in opposite orders, each by more than any stated margin, and it's otherwise too close to tell if one is within that margin. Signs are counted likewise. A percentage is null where the mean size is within the margin. Agreement between methods doesn't show that they're right.", "quantities": [{"quantity": "the thermal resistivity that 1e20 defects per cm³ add at 300 K, in m K/kW", "methods_and_checks": ["Each value is from VASP's force constants in that method, our T-matrix for one defect, and phono3py's Boltzmann equation, with our own sum over the three lowest branches. HSE06 and PBEsol take part of their force constants from r²SCAN, so the three aren't independent. Scattering by free carriers is left out, and for dopants that give them the measured added resistivity is typically four times r²SCAN's. For other impurities r²SCAN's is typically off by a factor of 1.6, either way. Both missed our pass mark of 1.5. Defects nearly always lower the conductivity, so the tally of signs says little here."], "members": [{"member": "a charge of +2", "note": "It's rough in every method, for a reason that its own record gives. It's at 2b (0.3333, 0.6667, 0.4381).", "r²SCAN": 5.81, "HSE06": 11.3, "PBEsol": 9.84}, {"member": "a charge of +1", "note": "It's rough in r²SCAN and PBEsol, for a reason that its own record gives. It's at 2b (0.3333, 0.6667, 0.4381).", "r²SCAN": 4.79, "PBEsol": 5.05}, {"member": "a charge of 0", "note": "It's at 2b (0.3333, 0.6667, 0.4381).", "r²SCAN": 3.4, "HSE06": 3.39, "PBEsol": 3.76}], "agreement": {"all methods": {"on_each_member's_sign": {"agree": 3, "disagree": 0}, "on_each_pair's_order": {"agree": 3, "disagree": 0}}, "PBEsol against r²SCAN": {"on_each_member's_sign": {"agree": 3, "disagree": 0}, "on_each_pair's_order": {"agree": 3, "disagree": 0}, "mean_difference": 1.55, "mean_absolute_difference_as_percent_of_the_mean_size": 33.2, "mean_absolute_difference_in_changes_between_members_as_percent_of_their_mean_size": 156.4}, "HSE06 against r²SCAN": {"on_each_member's_sign": {"agree": 2, "disagree": 0}, "on_each_pair's_order": {"agree": 1, "disagree": 0}, "mean_difference": 2.74, "mean_absolute_difference_as_percent_of_the_mean_size": 59.7, "mean_absolute_difference_in_changes_between_members_as_percent_of_their_mean_size": 228.2}}}, {"quantity": "the fall in the conductivity, as a mean over directions, at 300 K with 1e20 defects per cm³, in per cent", "methods_and_checks": ["Each value is from VASP's force constants in that method, our T-matrix for one defect, and phono3py's Boltzmann equation, with our own sum over the three lowest branches. HSE06 and PBEsol take part of their force constants from r²SCAN, so the three aren't independent. Scattering by free carriers is left out, and for dopants that give them the measured added resistivity is typically four times r²SCAN's. For other impurities r²SCAN's is typically off by a factor of 1.6, either way. Both missed our pass mark of 1.5. Defects nearly always lower the conductivity, so the tally of signs says little here."], "members": [{"member": "a charge of +2", "note": "It's rough in every method, for a reason that its own record gives. It's at 2b (0.3333, 0.6667, 0.4381).", "r²SCAN": 70.5, "HSE06": 83.7, "PBEsol": 80.3}, {"member": "a charge of +1", "note": "It's rough in r²SCAN and PBEsol, for a reason that its own record gives. It's at 2b (0.3333, 0.6667, 0.4381).", "r²SCAN": 66.4, "PBEsol": 67.7}, {"member": "a charge of 0", "note": "It's at 2b (0.3333, 0.6667, 0.4381).", "r²SCAN": 58.4, "HSE06": 60.6, "PBEsol": 60.9}], "agreement": {"margin": 1.0, "all methods": {"on_each_member's_sign": {"agree": 3, "disagree": 0}, "on_each_pair's_order": {"agree": 3, "disagree": 0}}, "PBEsol against r²SCAN": {"on_each_member's_sign": {"agree": 3, "disagree": 0}, "on_each_pair's_order": {"agree": 3, "disagree": 0}, "mean_difference": 4.53, "mean_absolute_difference_as_percent_of_the_mean_size": 7.0, "mean_absolute_difference_in_changes_between_members_as_percent_of_their_mean_size": 70.2}, "HSE06 against r²SCAN": {"on_each_member's_sign": {"agree": 2, "disagree": 0}, "on_each_pair's_order": {"agree": 1, "disagree": 0}, "mean_difference": 7.7, "mean_absolute_difference_as_percent_of_the_mean_size": 11.9, "mean_absolute_difference_in_changes_between_members_as_percent_of_their_mean_size": 90.9}}}, {"quantity": "the guest's mean stiffness against being moved alone, as a change in per cent from that of the atom that it replaces", "methods_and_checks": ["Each value is from VASP's force constants in that method, our T-matrix for one defect, and phono3py's Boltzmann equation, with our own sum over the three lowest branches. HSE06 and PBEsol take part of their force constants from r²SCAN, so the three aren't independent. Scattering by free carriers is left out, and for dopants that give them the measured added resistivity is typically four times r²SCAN's. For other impurities r²SCAN's is typically off by a factor of 1.6, either way. Both missed our pass mark of 1.5."], "members": [{"member": "a charge of +2", "note": "It's rough in every method, for a reason that its own record gives. It's at 2b (0.3333, 0.6667, 0.4381).", "r²SCAN": -24.0, "HSE06": -27.0, "PBEsol": -27.0}, {"member": "a charge of +1", "note": "It's rough in r²SCAN and PBEsol, for a reason that its own record gives. It's at 2b (0.3333, 0.6667, 0.4381).", "r²SCAN": -9.0, "PBEsol": -12.0}, {"member": "a charge of 0", "note": "It's at 2b (0.3333, 0.6667, 0.4381).", "r²SCAN": 10.0, "HSE06": 7.0, "PBEsol": 5.0}], "agreement": {"margin": 2.0, "all methods": {"on_each_member's_sign": {"agree": 3, "disagree": 0}, "on_each_pair's_order": {"agree": 3, "disagree": 0}}, "PBEsol against r²SCAN": {"on_each_member's_sign": {"agree": 3, "disagree": 0}, "on_each_pair's_order": {"agree": 3, "disagree": 0}, "mean_difference": -3.67, "mean_absolute_difference_as_percent_of_the_mean_size": 25.6, "mean_absolute_difference_in_changes_between_members_as_percent_of_their_mean_size": 5.9}, "HSE06 against r²SCAN": {"on_each_member's_sign": {"agree": 2, "disagree": 0}, "on_each_pair's_order": {"agree": 1, "disagree": 0}, "mean_difference": -3.0, "mean_absolute_difference_as_percent_of_the_mean_size": 17.6, "mean_absolute_difference_in_changes_between_members_as_percent_of_their_mean_size": 0.0}}}]}